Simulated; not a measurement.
{"formula": "Ba2Ag2Te3", "space_group": "C2/m", "property": "Bader charges", "method": {"name": "r²SCAN+rVV10, with Bader's analysis of the density", "program": "our DFT code", "known_error": "In our tests on over 100 crystals, our DFT code's and VASP's mean charges of an element differed by 0.01 e in the median, and by about 0.3 e at most, in perchlorates, where our DFT code's match a calculation with all the electrons."}, "notes": ["Sites are numbered by element in the order of the structure's list, and are given only where an element's atoms differ by 0.05 e or more.", "A Bader charge is not an oxidation state: in a salt it's usually smaller, and in an alloy it also counts how the atoms share the space.", "Our own script averages the atoms' charges, and gives any maximum of the density on a bond between two like atoms of a non-metal or metalloid to those atoms.", "The values leave out spin–orbit coupling.", "The remaining notes are on the crystal's structure and ground state.", "r²SCAN+rVV10 puts Cu's and Ag's filled d levels too high, so such a compound's gap is typically 0.6 to 1.1 eV too narrow, and can close.", "With spin–orbit coupling a gap in r²SCAN+rVV10 is usually too narrow, so it needn't be nearer the real one than the gap without."], "values": {"mean_charges_e": {"Ag": 0.11, "Ba": 1.38, "Te": -1.0}, "charges_of_unlike_sites_e": {"Te1": -1.21, "Te2": -0.95, "Te3": -0.82}, "mean_basin_volumes_Å3": {"Ag": 23.2, "Ba": 28.5, "Te": 42.6}}, "structure": {"cell": {"a": 17.204, "b": 4.632, "c": 13.593, "beta": 121.32}, "sites": [["Ag", "4i", 0.0344, 0, 0.3298], ["Ag", "4i", 0.4115, 0, 0.3265], ["Ba", "4i", 0.2612, 0, 0.6545], ["Ba", "4i", 0.4036, 0, 0.0472], ["Te", "4i", 0.0887, 0, 0.1617], ["Te", "4i", 0.1653, 0, 0.821], ["Te", "4i", 0.3921, 0, 0.5261]], "relaxed_in": "r²SCAN+rVV10", "starting_structure": "a calculated one from the Alexandria database"}, "ground_state": {"method": "r²SCAN+rVV10", "program": "our DFT code", "energy_above_hull_meV_per_atom": 32, "magnetic_order": "none"}, "run_times": {"this_property": ["Our DFT code, r²SCAN+rVV10 single point with Bader charges (14 atoms, 108 k-points): 36 s on 16 vCPUs (AMD EPYC)."]}}